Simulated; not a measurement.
{"formula": "Ag3Au2Zn8", "space_group": "R-3m", "property": "plasma frequency and Fermi velocity", "method": {"name": "r²SCAN", "program": "The DFT code and BoltzTraP2 26.3.1", "known_error": "In our tests on 28 metals, its plasma frequencies missed the measured ones by 13% in the median and were mostly too high, most of all in the magnets Fe and FeSn, at 1.7 and 2.6 times the measured."}, "notes": ["BoltzTraP2 interpolated the bands from 319 irreducible k-points. The sums over the Fermi surface are at 300 K, without spin–orbit coupling. The plasma frequency is Drude's, unscreened. All electrons are taken to have one mean free path λ, which isn't calculated. Correlations that make electrons heavier are left out."], "values": {"plasma_frequency_eV": 5.87, "rms_fermi_velocity_1e5_m_per_s": 9.6, "resistivity_times_mean_free_path_1e-16_ohm_m2": 14.6, "lowest_plasma_frequency_eV": 5.7, "highest_plasma_frequency_eV": 6.2, "resistivity_times_mean_free_path_along_best_axis_1e-16_ohm_m2": 13.7, "resistivity_times_mean_free_path_along_worst_axis_1e-16_ohm_m2": 15.1}, "structure": {"cell": {"a": 4.991, "c": 28.927}, "sites": [["Ag", "3a", 0, 0, 0], ["Ag", "6c", 0, 0, 0.1835], ["Au", "6c", 0, 0, 0.3605], ["Zn", "6c", 0, 0, 0.2747], ["Zn", "18h", 0.1656, 0.8344, 0.1038]], "relaxed_in": "r²SCAN", "starting_structure": "a calculated one from the Alexandria database"}, "ground_state": {"method": "r²SCAN", "program": "dft", "energy_above_hull_meV_per_atom": 89, "magnetic_order": "none"}, "notes_on_the_results": {"notes": ["The plasma frequency is 5.70 eV in the ab plane and 6.20 along c, with a root mean square of 5.87. On their own k-mesh, these sums have 0.23 states per eV and atom at the Fermi level.", "The resistivity times λ is 15.1 × 10⁻¹⁶ Ω m² in the ab plane and 13.7 along c, with a harmonic mean of 14.6."]}, "run_times": {"this_property": ["r²SCAN single point with band energies, 5 runs (13 atoms, 256 k-points): from 14 s (bands at 132 k-points) to 32 s (bands at 320 k-points) on 16 vCPUs (Intel Xeon), summing to 1.8 min.", "BoltzTraP2, band interpolation and Boltzmann transport, 3 runs (13 atoms, 5 bands): from 13 s (49 irreducible k-points) to 17 s (132 irreducible k-points) on 4 vCPUs (AMD EPYC), summing to 46 s.", "Together these used 32 vCPU-minutes."]}}